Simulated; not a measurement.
{"formula": "CuAu5", "space_group": "Amm2", "property": "electric field gradients and quadrupole couplings", "method": {"name": "r²SCAN", "program": "dft", "known_error": "These runs use's own PAW data, which differ from the ground state's."}, "notes": ["The gradients are for atoms at rest. Vzz is the tensor's principal value of largest size. A coupling is the size of eQVzz/h, for the isotope's tabulated quadrupole moment Q (Stone, IAEA, INDC(NDS)-0833, 2021). A site's number counts its element's sites in the structure's order.", "Spin–orbit coupling is left out, which can move the gradients at and beside Au. In our tests it moved some heavy elements' by next to nothing, and Bi's in Bi₂Se₃ by over half."], "caution": "Some of these results are doubtful; see the notes after them.", "structure": {"cell": {"a": 4.748, "b": 2.883, "c": 14.67}, "sites": [["Cu", "2a", 0, 0, 0], ["Au", "2a", 0, 0, 0.342], ["Au", "2a", 0, 0, 0.6583], ["Au", "2b", 0.5, 0, 0.1101], ["Au", "2b", 0.5, 0, 0.4478], ["Au", "2b", 0.5, 0, 0.7786]], "relaxed_in": "r²SCAN", "starting_structure": "a calculated one from the Alexandria database"}, "values": {"sites": {"Cu": {"Vzz_1e21_V_per_m2": -1.11, "asymmetry": 0.37, "isotope": "63Cu", "quadrupole_coupling_size_MHz": 5.9, "highest_NQR_line_MHz": 3.02}, "Au1": {"Vzz_1e21_V_per_m2": 5.36, "asymmetry": 0.52, "Vzz_axis": "along c", "isotope": "197Au", "quadrupole_coupling_size_MHz": 70.8, "highest_NQR_line_MHz": 37.0}, "Au2": {"Vzz_1e21_V_per_m2": 7.17, "asymmetry": 0.22, "Vzz_axis": "along c", "isotope": "197Au", "quadrupole_coupling_size_MHz": 94.8, "highest_NQR_line_MHz": 47.8}, "Au3": {"Vzz_1e21_V_per_m2": 2.69, "asymmetry": 0.56, "Vzz_axis": "along a", "isotope": "197Au", "quadrupole_coupling_size_MHz": 35.6, "highest_NQR_line_MHz": 18.7}, "Au4": {"Vzz_1e21_V_per_m2": 4.9, "asymmetry": 0.98, "isotope": "197Au", "quadrupole_coupling_size_MHz": 64.8, "highest_NQR_line_MHz": 37.2}, "Au5": {"Vzz_1e21_V_per_m2": 3.24, "asymmetry": 0.36, "Vzz_axis": "along a", "isotope": "197Au", "quadrupole_coupling_size_MHz": 42.9, "highest_NQR_line_MHz": 21.9}}}, "ground_state": {"method": "r²SCAN", "program": "dft", "energy_above_hull_meV_per_atom": 35, "magnetic_order": "none"}, "notes_on_the_results": {"notes": ["At Au3, a coarser mesh of k-points changes the gradient by 14%.", "At Au4, a coarser mesh of k-points changes the gradient by 6%.", "By Löwdin's projections in the DFT code, Au1's d orbitals hold 9.78 electrons, and dxy + dx²−y² − (dxz + dyz)/2 − dz² is 0.00, with z along the axis of Vzz; Au2's d orbitals hold 9.78 electrons, and dxy + dx²−y² − (dxz + dyz)/2 − dz² is −0.01, with z along the axis of Vzz; Au4's d orbitals hold 9.77 electrons, and dxy + dx²−y² − (dxz + dyz)/2 − dz² is −0.01, with z along the axis of Vzz. These counts move charge from anions to cations, so they compare only between sites with like neighbours, and to about 0.03 electron. A positive imbalance makes Vzz more positive, but uneven p orbitals, which aren't counted, often outweigh it.", "The gradient at Au1, Au2, Au3, Au4 and Au5 is less sure than the known error says. Those of linear gold(I) were 11 to 38% too small, and those of square-planar gold(III) up to 1.9 mm/s off, most of all where the measured one is near zero.", "At Cu, a coarser mesh of k-points may change the gradient by up to a quarter, or by 0.04 × 10²¹ V/m² where it is small.", "Where the asymmetry is near 1, Vzz's sign and axis say little.", "The remaining notes are on the crystal's structure and ground state.", "Another structure of this formula, one from Alexandria in space group P4/mmm, lies 34 meV per atom below the crystal."]}, "run_times": {"this_property": ["r²SCAN single point with electric field gradients (6 atoms, 3,840 k-points): 1.7 min on 4 vCPUs (Intel Xeon).", "r²SCAN single point with electric field gradients on a coarser k-mesh as a check (6 atoms, 2,112 k-points): 95 s on 4 vCPUs (Intel Xeon).", "r²SCAN single point (6 atoms, 972 k-points): 79 s on 4 vCPUs (Intel Xeon).", "Together these used 18 vCPU-minutes."]}}